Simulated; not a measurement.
{"formula": "PbYAgS3", "space_group": "C2/m", "property": "band gap", "method": {"name": "HSE06, without phonons or spin–orbit coupling, but for the values that name the coupling", "program": "dft", "known_error": "In our tests on 56 compounds of Tl, Pb or Bi, HSE06 without spin–orbit coupling missed the measured gap by 0.5 eV on average, and was usually too wide."}, "notes": ["The change that spin–orbit coupling makes to the gap is from HSE06 made self-consistent with it.", "In our tests on 16 gaps under 4 eV, HSE06 with the coupling was 0.2 eV narrower than measured on average, and it can be 1 eV narrower in an ionic crystal.", "Coordinates of k are in the reciprocal axes of the conventional cell."], "structure": {"cell": {"a": 17.318, "b": 3.947, "c": 8.381, "beta": 103.88}, "sites": [["Ag", "4i", 0.0217, 0, 0.7124], ["Pb", "4i", 0.3667, 0, 0.9282], ["Y", "4i", 0.3358, 0, 0.4132], ["S", "2a", 0, 0, 0], ["S", "2d", 0, 0.5, 0.5], ["S", "4i", 0.1723, 0, 0.3607], ["S", "4i", 0.1802, 0, 0.8185]], "relaxed_in": "r²SCAN", "starting_structure": "a calculated one from the Open Quantum Materials Database"}, "values": {"band_gap_eV": 1.98, "gap_type": "indirect, but nearly direct", "valence_top_at": "Γ", "conduction_bottom_at": "zone-boundary point k = (1, 0, 0)", "least_direct_gap_eV": 2.0, "least_direct_gap_at": "zone-boundary point k = (1, 0, 0)", "band_gap_with_spin_orbit_eV": 1.77, "least_direct_gap_with_spin_orbit_eV": 1.78}, "ground_state": {"method": "r²SCAN", "program": "dft", "energy_above_hull_meV_per_atom": 23, "band_gap_eV": 1.43, "band_gap_with_spin_orbit_eV": 1.24, "magnetic_order": "none"}, "run_times": {"this_property": ["HSE06 single point with band energies, 2 runs (12 atoms): 6 s (15 k-points, bands at 1 k-point) and 22 s (64 k-points, bands at 4 k-points) on 16 vCPUs.", "HSE06+SOC single point with band energies (12 atoms, 15 k-points, bands at 1 k-point): 58 s on 16 vCPUs (Intel Xeon).", "Together these used 23 vCPU-minutes."]}}